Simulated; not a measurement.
{"material": "ZrCu₅ on Si(110)", "family": "metallic compounds on silicon and germanium", "design": {"semiconductor": "Si", "face": "(110)", "contact": "ZrCu5"}, "name": "ZrCu₅ on Si(110)", "semiconductor": "Si", "semiconductor_face": "(110)", "contact": "ZrCu5", "contact_structure": "relaxed from COD 1524372", "contact_space_group": "F-43m", "spin": "none, so any magnetic order is left out", "terminating_element": null, "segregated_element": null, "method": "Periodic cells of alternating semiconductor and contact, each with two interfaces and its own orientation of the contact, which takes the strain. The learned potential PET-MAD chose each cell's endings and arrangement. Our DFT code then relaxed all but the semiconductor's middle in r²SCAN (PAW, 480 eV). A barrier joins r²SCAN's Fermi level to the bulk's HSE06 band edges through the electrostatic potential in that middle, with spin–orbit coupling in the valence edge. It and the interface energy are means of the cell's two interfaces. The interface energy is against the bulk semiconductor and the strained contact, whose strain energy is the learned potential's, at the chemical potentials given, which are in the middle of any range that is left free, and against the pure element for any added atoms. That with no reservoir has each cell at the potentials that favour it least, of those that the two crystals allow. A relaxation has settled once its forces are under 0.12 eV/Å and the next step promises under 0.03 eV, or once they are under 0.35 eV/Å and two steps have gained under 0.03 eV.", "check_against_measurements": {"summary": "This method failed its comparison with measurements on such contacts. Against published barriers of 12 compound contacts on Si and Ge, half of them sputtered nitrides and most with one reading, it was 0.30 eV off (root mean square). The difference between two contacts was 0.36 eV off, which is worse than the 0.26 eV of predicting none, and had the right sign in only 7 of 18 pairs that differ by 0.2 eV or more. Three of the nitrides, including the worst miss, had an amorphous layer at the interface, which the calculation lacks, but it fails without them too. SiGe and interface energies are unchecked. So these values are this method's, and aren't known to be a real contact's.", "properties": {}}, "notes": ["every interface is clean and at 0 K; the search lets the outer 3 to 4 Å of each crystal mix, which for a reactive metal can take up most or all of the contact, as that may be only 11 Å thick", "the search is short and can miss the lowest arrangement, and the barriers have no image lowering or band bending", "the k-mesh is shifted to leave out the zone's centre, so states at a band's very edge aren't sampled; a negative barrier means that the Fermi level lies in the band, and its size is rough", "VASP supplied the band edges' small steps from the k-mesh to the true extrema, and the spin–orbit shift"], "caution": "Some of these results are doubtful; see the notes after them.", "electron_barrier_eV": 0.45, "hole_barrier_eV": 0.67, "hse06_band_gap_eV": 1.12, "interface_energy_J_per_m2": 0.46, "interface_energy_with_no_reservoir_J_per_m2": 0.56, "values_are": "means over the cells", "cells_without_a_result": 0, "barrier_standard_error_eV": 0.14, "barrier_standard_error_is": "from the 0.14 eV by which such a contact's cells usually scatter", "chemical_potentials_against_the_elements_eV": {"Si": 0.0, "Zr": -0.41, "Cu": -0.08}, "cells": [{"contact_face": "(110)", "contact_strains_percent": [-2.4, -2.4], "area_angstrom2": 62.8, "formula": "Cu51Si74Zr12", "electron_barrier_eV": 0.45, "hole_barrier_eV": 0.67, "interface_energy_J_per_m2": 0.46, "depth_of_the_deepest_atom_whose_bonding_differs_from_the_bulks_angstrom": 3.9, "k_mesh": [4, 4, 1], "largest_force_eV_per_angstrom": 0.106, "relaxation_settled": true, "thickest_mixed_layer_angstrom": 3.6, "contact_atoms": 63, "contact_atoms_over_3.6_angstrom_from_the_semiconductors": 28, "structure_from_the_learned_potential": {"lattice_angstrom": [[3.846, 5.44, 0.0], [-7.693, 5.44, 0.0], [-0.241, -2.097, 36.023]], "species": ["Cu", "Cu", "Cu", "Cu", "Zr", "Cu", "Cu", "Zr", "Cu", "Cu", "Cu", "Cu", "Zr", "Cu", "Cu", "Si", "Si", "Cu", "Si", "Cu", "Cu", "Si", "Si", "Zr", "Si", "Cu", "Si", "Zr", "Si", "Si", "Si", "Si", "Si", "Si", "Si", "Si", "Si", "Si", "Si", "Si", "Si", "Si", "Si", "Si", "Si", "Si", "Si", "Si", "Si", "Si", "Si", "Si", "Si", "Si", "Si", "Si", "Si", "Si", "Si", "Si", "Si", "Si", "Si", "Si", "Si", "Si", "Si", "Si", "Si", "Si", "Si", "Si", "Si", "Si", "Si", "Si", "Si", "Si", "Si", "Si", "Si", "Si", "Si", "Si", "Si", "Si", "Si", "Si", "Si", "Cu", "Si", "Si", "Si", "Cu", "Si", "Cu", "Zr", "Si", "Cu", "Cu", "Cu", "Cu", "Zr", "Si", "Cu", "Cu", "Zr", "Cu", "Cu", "Cu", "Cu", "Cu", "Cu", "Cu", "Cu", "Cu", "Cu", "Cu", "Cu", "Zr", "Zr", "Cu", "Cu", "Cu", "Cu", "Cu", "Cu", "Cu", "Cu", "Cu", "Cu", "Zr", "Zr", "Cu", "Cu", "Cu", "Cu"], "cartesian_positions_angstrom": [[0.08, 2.62, -14.706], [-3.905, 5.422, -14.669], [3.393, 5.464, -14.495], [1.449, 6.792, -14.372], [-4.699, 8.142, -14.546], [-2.377, 9.495, -14.535], [-0.3, 8.3, -14.164], [-1.158, 5.131, -14.142], [1.363, 4.584, -13.152], [-6.163, 6.196, -13.307], [-2.28, 7.512, -12.967], [-3.868, 9.737, -12.324], [-0.768, 1.593, -12.128], [-2.81, 3.6, -11.704], [0.223, 6.642, -12.196], [-3.958, 6.136, -12.343], [2.013, 2.581, -11.924], [-5.184, 4.194, -12.362], [-0.423, 4.192, -11.527], [-1.992, 5.94, -11.062], [1.818, 4.791, -10.694], [-0.945, 8.113, -10.663], [-0.056, 0.144, -9.734], [-3.608, 8.215, -10.057], [1.361, 7.129, -9.865], [1.024, 2.283, -9.875], [-0.262, 5.409, -9.403], [-4.994, 5.38, -9.92], [-2.521, 6.102, -8.786], [-3.881, 9.677, -7.702], [-1.969, 2.679, -7.741], [-5.65, 8.068, -7.802], [-1.911, 8.268, -7.753], [0.04, 3.903, -7.668], [-3.73, 4.224, -7.697], [-1.919, 6.846, -5.805], [-5.733, 6.818, -5.793], [-1.967, 1.343, -5.796], [-3.828, 5.468, -5.722], [0.003, 0.058, -5.744], [-0.024, 5.396, -5.794], [-3.846, 4.08, -3.846], [-3.846, 9.519, -3.846], [0.0, 4.08, -3.846], [-1.923, 8.159, -3.846], [1.923, 2.72, -3.846], [-1.923, 2.72, -3.846], [-1.923, 6.8, -1.923], [-5.77, 6.8, -1.923], [-1.923, 1.36, -1.923], [-3.846, 5.44, -1.923], [0.0, 0.0, -1.923], [0.0, 5.44, -1.923], [-3.846, 4.08, 0.0], [-3.846, 9.519, 0.0], [0.0, 4.08, 0.0], [-1.923, 8.159, 0.0], [1.923, 2.72, 0.0], [-1.923, 2.72, 0.0], [-1.923, 6.8, 1.923], [-5.77, 6.8, 1.923], [-1.923, 1.36, 1.923], [-3.846, 5.44, 1.923], [0.0, 0.0, 1.923], [0.0, 5.44, 1.923], [-3.846, 4.08, 3.846], [-3.846, 9.519, 3.846], [0.0, 4.08, 3.846], [-1.923, 8.159, 3.846], [1.923, 2.72, 3.846], [-1.923, 2.72, 3.846], [-1.929, 6.776, 5.777], [-5.787, 6.792, 5.77], [-1.913, 1.381, 5.768], [-3.87, 5.439, 5.775], [-0.012, -0.005, 5.747], [0.023, 5.446, 5.79], [-1.887, 2.814, 7.642], [-3.891, 9.463, 7.623], [-3.878, 4.049, 7.685], [0.07, 4.115, 7.742], [-1.958, 8.127, 7.73], [-5.778, 8.086, 7.734], [3.754, 5.423, 9.498], [-1.883, 1.552, 9.577], [-2.041, 6.579, 9.568], [0.106, 5.53, 9.68], [-5.816, 6.739, 9.706], [-4.013, 5.094, 9.782], [-2.247, 8.887, 10.386], [-4.509, 9.378, 11.259], [-1.43, 2.794, 11.619], [-1.214, 7.222, 11.732], [1.237, 2.425, 11.728], [0.334, 4.544, 11.85], [-3.868, 3.798, 11.825], [-3.916, 6.809, 11.88], [-0.227, 0.64, 12.264], [-1.865, 5.097, 12.694], [-2.583, 9.22, 12.833], [1.053, 6.585, 12.856], [-6.159, 6.28, 13.768], [2.492, 4.331, 13.96], [-4.404, 4.828, 13.959], [-2.574, 3.285, 14.078], [-0.635, 1.918, 14.152], [-1.157, 7.432, 14.392], [-0.214, 4.626, 14.48], [-3.978, 7.373, 14.549], [-2.603, 5.306, 15.36], [-2.606, 9.574, 15.292], [1.273, 6.658, 15.388], [1.208, 2.503, 15.476], [-0.227, 0.529, 16.638], [-4.029, 3.256, 16.822], [-2.568, 7.404, 16.693], [1.266, 4.642, 16.612], [-4.488, 8.759, 16.615], [-0.658, 6.001, 16.69], [-1.166, 3.256, 16.684], [-4.992, 5.992, 16.672], [-2.569, 9.446, 17.813], [1.258, 6.676, 17.86], [1.25, 2.627, 17.922], [-2.57, 5.31, 17.92], [-0.212, 4.592, 19.138], [-4.038, 7.384, 19.055], [-6.415, 6.047, 19.088], [-2.582, 3.286, 19.178], [-0.676, 1.928, 19.14], [-4.464, 4.688, 19.124], [-1.145, 7.326, 19.144], [2.662, 4.644, 19.08], [1.159, 2.628, 20.398], [-2.444, 5.25, 20.468], [1.213, 6.629, 20.343], [-2.61, 9.405, 20.257]]}, "structure_relaxed_in_r2scan": {"lattice_angstrom": [[3.846, 5.44, 0.0], [-7.693, 5.44, 0.0], [-0.267, -2.105, 36.031]], "species": ["Cu", "Cu", "Cu", "Cu", "Zr", "Cu", "Cu", "Zr", "Cu", "Cu", "Cu", "Cu", "Zr", "Cu", "Cu", "Si", "Si", "Cu", "Si", "Cu", "Cu", "Si", "Si", "Zr", "Si", "Cu", "Si", "Zr", "Si", "Si", "Si", "Si", "Si", "Si", "Si", "Si", "Si", "Si", "Si", "Si", "Si", "Si", "Si", "Si", "Si", "Si", "Si", "Si", "Si", "Si", "Si", "Si", "Si", "Si", "Si", "Si", "Si", "Si", "Si", "Si", "Si", "Si", "Si", "Si", "Si", "Si", "Si", "Si", "Si", "Si", "Si", "Si", "Si", "Si", "Si", "Si", "Si", "Si", "Si", "Si", "Si", "Si", "Si", "Si", "Si", "Si", "Si", "Si", "Si", "Cu", "Si", "Si", "Si", "Cu", "Si", "Cu", "Zr", "Si", "Cu", "Cu", "Cu", "Cu", "Zr", "Si", "Cu", "Cu", "Zr", "Cu", "Cu", "Cu", "Cu", "Cu", "Cu", "Cu", "Cu", "Cu", "Cu", "Cu", "Cu", "Zr", "Zr", "Cu", "Cu", "Cu", "Cu", "Cu", "Cu", "Cu", "Cu", "Cu", "Cu", "Zr", "Zr", "Cu", "Cu", "Cu", "Cu"], "cartesian_positions_angstrom": [[0.104, 2.627, -14.691], [-3.878, 5.429, -14.652], [3.409, 5.48, -14.476], [1.453, 6.791, -14.378], [-4.674, 8.157, -14.532], [-2.359, 9.514, -14.537], [-0.291, 8.307, -14.179], [-1.089, 5.197, -14.244], [1.373, 4.592, -13.16], [-6.16, 6.187, -13.279], [-2.279, 7.53, -12.978], [-3.851, 9.75, -12.297], [-0.796, 1.604, -12.12], [-2.796, 3.57, -11.692], [0.184, 6.659, -12.242], [-3.983, 6.194, -12.329], [1.93, 2.61, -11.922], [-5.127, 4.181, -12.371], [-0.432, 4.225, -11.556], [-2.012, 5.943, -11.068], [1.804, 4.854, -10.717], [-0.946, 8.105, -10.604], [-0.004, 0.069, -9.814], [-3.643, 8.193, -10.056], [1.249, 7.123, -9.847], [1.09, 2.154, -9.853], [-0.293, 5.358, -9.381], [-4.955, 5.338, -9.919], [-2.523, 6.081, -8.78], [-3.9, 9.657, -7.714], [-1.982, 2.648, -7.734], [-5.663, 8.051, -7.789], [-1.925, 8.275, -7.781], [0.024, 3.885, -7.633], [-3.725, 4.203, -7.67], [-1.918, 6.866, -5.808], [-5.736, 6.81, -5.788], [-1.971, 1.327, -5.787], [-3.826, 5.469, -5.716], [0.004, 0.048, -5.75], [-0.042, 5.393, -5.786], [-3.846, 4.08, -3.846], [-3.846, 9.519, -3.846], [0.0, 4.08, -3.846], [-1.923, 8.159, -3.846], [1.923, 2.72, -3.846], [-1.923, 2.72, -3.846], [-1.923, 6.8, -1.923], [-5.77, 6.8, -1.923], [-1.923, 1.36, -1.923], [-3.846, 5.44, -1.923], [0.0, 0.0, -1.923], [0.0, 5.44, -1.923], [-3.846, 4.08, 0.0], [-3.846, 9.519, 0.0], [0.0, 4.08, 0.0], [-1.923, 8.159, 0.0], [1.923, 2.72, 0.0], [-1.923, 2.72, 0.0], [-1.923, 6.8, 1.923], [-5.77, 6.8, 1.923], [-1.923, 1.36, 1.923], [-3.846, 5.44, 1.923], [0.0, 0.0, 1.923], [0.0, 5.44, 1.923], [-3.846, 4.08, 3.846], [-3.846, 9.519, 3.846], [0.0, 4.08, 3.846], [-1.923, 8.159, 3.846], [1.923, 2.72, 3.846], [-1.923, 2.72, 3.846], [-1.935, 6.778, 5.771], [-5.792, 6.799, 5.769], [-1.917, 1.382, 5.759], [-3.879, 5.445, 5.766], [-0.015, -0.004, 5.743], [0.018, 5.446, 5.784], [-1.898, 2.83, 7.618], [-3.894, 9.481, 7.626], [-3.891, 4.059, 7.664], [0.074, 4.117, 7.731], [-1.966, 8.121, 7.716], [-5.775, 8.08, 7.737], [3.707, 5.462, 9.484], [-1.91, 1.594, 9.554], [-2.045, 6.571, 9.565], [0.1, 5.53, 9.663], [-5.832, 6.719, 9.694], [-4.021, 5.099, 9.764], [-2.216, 8.856, 10.423], [-4.452, 9.394, 11.264], [-1.377, 2.8, 11.603], [-1.198, 7.177, 11.712], [1.279, 2.455, 11.691], [0.293, 4.555, 11.839], [-3.886, 3.791, 11.82], [-3.911, 6.794, 11.897], [-0.259, 0.692, 12.307], [-1.9, 5.104, 12.737], [-2.564, 9.208, 12.852], [1.103, 6.565, 12.88], [-6.128, 6.278, 13.726], [2.503, 4.305, 13.955], [-4.395, 4.794, 14.015], [-2.54, 3.264, 14.095], [-0.631, 1.804, 14.283], [-1.152, 7.381, 14.374], [-0.196, 4.61, 14.482], [-3.958, 7.382, 14.56], [-2.596, 5.293, 15.368], [-2.58, 9.572, 15.302], [1.25, 6.653, 15.422], [1.225, 2.496, 15.482], [-0.212, 0.529, 16.663], [-4.041, 3.259, 16.775], [-2.56, 7.405, 16.69], [1.268, 4.64, 16.619], [-4.477, 8.78, 16.617], [-0.664, 5.985, 16.71], [-1.157, 3.253, 16.707], [-4.979, 6.016, 16.725], [-2.566, 9.45, 17.819], [1.253, 6.676, 17.875], [1.264, 2.628, 17.936], [-2.581, 5.314, 17.936], [-0.227, 4.588, 19.167], [-4.027, 7.388, 19.11], [-6.414, 6.047, 19.103], [-2.579, 3.287, 19.192], [-0.678, 1.932, 19.15], [-4.464, 4.68, 19.15], [-1.147, 7.342, 19.137], [2.648, 4.645, 19.078], [1.156, 2.636, 20.405], [-2.444, 5.266, 20.476], [1.21, 6.628, 20.369], [-2.625, 9.423, 20.283]]}}], "notes_on_the_results": {"notes": ["in its cell the two crystals have mixed, so the interface isn't abrupt: the barrier there is that of the mixed layer found, and not of the contact's own crystal and face, and the interface energy includes the heat of that reaction, as far as this thin cell and short search let it go", "the search could add or remove atoms at the chemical potentials given, as if from a reservoir, and the interface energy includes what that gained; had the two crystals been their only source, with pure elements left over, the same cells would give 0.56 J/m², or less if those elements reacted in turn"]}, "run_times": ["structure search with the learned potential PET-MAD (137 atoms): 862 s on 16 vCPUs (AMD EPYC).", "r²SCAN relaxation in our DFT code (137 atoms): 111 s on 16 vCPUs (AMD EPYC).", "r²SCAN single point in our DFT code (137 atoms): 618 s on 16 vCPUs (AMD EPYC)."]}